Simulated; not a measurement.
{"formula": "Ba3Sr2Ti5O15", "space_group": "C2/m", "property": "an insulator's quasiparticle gap, as photoemission measures it", "method": {"name": "G₀W₀, starting from the crystal as relaxed in r²SCAN", "program": "dft", "settings": {"start": "HSE06"}, "as_run": ["G₀W₀ from HSE06, by the DFT code, on the structure that r²SCAN relaxed in the DFT code, with the screening's full dependence on frequency and without spin–orbit coupling or phonons."], "by_quantity": ["band gap, least direct gap: G₀W₀ from HSE06"], "in_general": "One step of many-body perturbation theory corrects a starting functional's band edges for screened exchange and correlation. Excitons, phonons and spin–orbit coupling, which usually lower absorption edges, are left out. Started from r²SCAN it averaged 0.1 eV above 24 simple solids' measured gaps, and started from HSE06 0.3, scattering by 0.2. Those tests extrapolated the basis, where this calculation takes the DFT code's correction for it, and their errors needn't hold where compact d or f levels form a band edge. The DFT code calculates the quasiparticle levels. Our own scripts extrapolate them in k-points, apply the DFT code's correction for the incomplete basis, interpolate the corrections onto the crystal's denser bands, and for heavy atoms may estimate spin–orbit coupling from its effect in r²SCAN.", "caveats": ["The real crystal has Ba and Sr at random. This is an ordered model of it, in a supercell of five formula units, which isn't cubic."]}, "notes": ["G₀W₀ from HSE06, by the DFT code, on the structure that r²SCAN relaxed in the DFT code, with the screening's full dependence on frequency and without spin–orbit coupling or phonons."], "caution": "Some of these results are doubtful; see the notes after them.", "values": {"band_gap_by_G₀W₀_from_HSE06_in_eV": 3.59, "least_direct_gap_by_G₀W₀_from_HSE06_in_eV": 3.71, "excess_of_the_least_direct_gap_over_the_band_gap_by_G₀W₀_from_HSE06_in_eV": 0.12}, "structure": {"cell": {"a": 16.79, "b": 5.602, "c": 6.861, "beta": 105.8}, "sites": [["Ba", "2a", 0, 0, 0], ["Ba", "4i", 0.4002, 0, 0.6016], ["Sr", "4i", 0.1997, 0, 0.8006], ["Ti", "2c", 0, 0, 0.5], ["Ti", "4i", 0.2011, 0, 0.2999], ["Ti", "4i", 0.3978, 0, 0.0995], ["O", "2b", 0, 0.5, 0], ["O", "4f", 0.25, 0.25, 0.5], ["O", "4i", 0.1006, 0, 0.3996], ["O", "4i", 0.2994, 0, 0.1989], ["O", "8j", 0.0523, 0.2475, 0.7002], ["O", "8j", 0.1533, 0.2504, 0.0971]], "relaxed_in": "r²SCAN", "starting_structure": "a guess, made by putting Sr on some of the Ba sites of a supercell of BaTiO3"}, "notes_on_the_results": {"notes": ["Band gap by G₀W₀: 3.59 eV, indirect, from the zone-boundary point k = (1, 0, −0.5) to Γ. The least direct gap is 3.71 eV, at a point near k = (0.1, 0.06, 0.11). Here k is in the reciprocal axes of the conventional cell.", "In HSE06, G₀W₀'s two edge states lie 3.26 eV apart. With bare exact exchange in place of HSE06's exchange and correlation they would lie 13.9 eV apart, so screening takes back 10.3 eV. The quasiparticles' weights Z are 0.76 at the top and 0.78 at the bottom.", "Convergence: 20 k-points, with the screening and the empty bands cut off at 100 eV, give an unconverged 3.56 eV between the final edge states. Extrapolating the mesh, from 12 and 20 points, changes that by 0.00 eV. The DFT code's own correction for the incomplete basis, taken from two further runs on that finer mesh, one without it and one with it and with the program's own choice of bands and screening cutoff, changes those states' separation by +0.04 eV. The numerical error is about ±0.25 eV, mostly from the basis. That error's share from the basis isn't measured for this crystal, but is taken as 40% of the correction, and at least 0.25 eV.", "The compact d levels of Ti converge very slowly with the basis in GW, so where they form a band edge, the gap rests on the DFT code's correction for that basis, and may be off by a few tenths of an eV. But its accuracy isn't established for Ti, where the error may be larger. Spin–orbit coupling changes r²SCAN's gap by under 0.02 eV."], "on_the_method": {"caveats": ["The compact d levels of Ti converge very slowly with the basis in GW, so where they form a band edge, the gap rests on the DFT code's correction for that basis, and may be off by a few tenths of an eV. But its accuracy isn't established for Ti, where the error may be larger.", "The numerical error is about ±0.25 eV, mostly from the basis. That error's share from the basis isn't measured for this crystal, but is taken as 40% of the correction, and at least 0.25 eV."], "uncertainty_of_the_calculation": {"band gap": "0.25 eV"}}}, "run_times": {"this_calculation": ["G₀W₀@HSE06 quasiparticle energies with their ground state, 2 runs (25 atoms, 805 bands, 100 eV screening cutoff): 65 s (20 k-points) and 66 s (12 k-points) on 16 vCPUs.", "G₀W₀@HSE06 quasiparticle energies without the basis correction, with their ground state (25 atoms, 20 k-points, 805 bands, 100 eV screening cutoff): 80 s on 16 vCPUs (Intel Xeon).", "G₀W₀@HSE06 quasiparticle energies with the basis correction, with their ground state (25 atoms, 20 k-points, 554 bands, 100 eV screening cutoff): 79 s on 16 vCPUs (Intel Xeon).", "r²SCAN single point with band energies (25 atoms, 36 k-points, bands at 8 k-points): 12 s on 4 vCPUs (Intel Xeon).", "r²SCAN+SOC single point with band energies (25 atoms, 36 k-points, with a search for the band edges over many further k-points): 38 s on 16 vCPUs (Intel Xeon).", "Together these used 88 vCPU-minutes."]}}